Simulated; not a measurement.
{"material": "P6₃/mmc La(0001) on Pm-3m YPt₃(111)", "family": "joints between two conductors", "design": {"substrate": "YPt3", "film": "La", "fit": 1}, "method": "One abrupt interface between two stoichiometric slabs in vacuum, at 0 K, with the film strained to the substrate. Indices are on the axes of each space group's standard setting. Each crystal was relaxed beforehand in r²SCAN+rVV10 in VASP. The learned potential PET-MAD ranked its faces and endings, and with D3 chose the arrangement, and but for magnetic metals and some other magnets set the film's thinning and inner displacements and each slab's far face, which DFT holds as they are. r²SCAN+rVV10 in our DFT code (PAW, 480 eV, dipole correction) relaxed up to 6 Å on each side of the interface, and the same atoms of each slab alone, for up to three pairs of endings. The values are those of the pair with the highest work of separation less the cost of its two cuts, which is the potential's less what the bare slabs gain in DFT.", "check_against_measurements": {"summary": "The works were compared with published values for 30 pairs. The 6 pairs of solid elements, whose values rest on estimated surface energies, were 0.27 J/m² off (root mean square), but the 24 of a metal on a carbide, nitride or boride, mostly measured as liquid drops and then raised by 28% (the median by which the solid metals' calculated surface energies exceed their liquids' measured surface tensions), were 1.3 J/m² too high on average, and their differences hardly beat predicting none (1.15 against 1.26 J/m²). The work functions of 41 faces, nearly all of elements, were 0.31 eV off, and 0.11 eV too low on average. Works between other compounds, and the distance, are unchecked. About a fifth of the library was added after this comparison: most of its magnets, ordered alloys and semimetals, every crystal of over 24 atoms, and those with Pr, Nd or a noble gas.", "properties": {"work of separation": {"bar": "missed, with an error in a change of 1.18 J/m², against a bar of 0.45 and 1.44 for predicting no change", "least_change_taken_as_resolved": "1.45 J/m²"}, "contact potential": {"bar": "missed, with an error in a change of 0.41 eV, against a bar of 0.30 and 0.82 for predicting no change", "least_change_taken_as_resolved": "0.45 eV"}}}, "warnings": ["Nothing tests how far the two crystals would react in time, or whether this interface could be grown. Other faces, endings or oxygen contents can give very different values."], "caution": "Some of these results are doubtful; see the notes after them.", "substrate": {"formula": "YPt3", "space_group": "Pm-3m", "lattice_lengths_A": [4.088, 4.088, 4.088], "face": "(111)", "cells_in_the_ending": 1, "outer_planes_before_relaxing": "YPt₃, YPt₃ at 2.4 Å", "on_the_relaxed_bare_face": "each element's outermost atom lies at a depth of 0.0 Å for Y and 0.2 Å for Pt", "bare_work_function_eV": 4.39}, "film": {"formula": "La", "space_group": "P6_3/mmc", "lattice_lengths_A": [3.75, 3.75, 11.956], "face": "(0001)", "cells_in_the_ending": 1, "outer_planes_before_relaxing": "La, La at 3.0 Å", "note": "The lattice lengths are the unstrained crystal's, and the bare levels the strained film's.", "bare_work_function_eV": 3.39}, "fit": "7 cells of La(0001) on 3 of YPt₃(111), with [1-540] along [1-21], in 86.8 Å² and 88 atoms; the film is strained by +0.9% and +0.9% in the plane and −0.9% along its normal", "values": {"work_of_separation_J_per_m2": 3.3, "shortest_distance_across_A": 2.69, "contact_potential_eV": -1.0}, "standard_errors": {}, "definitions": {"work_of_separation_J_per_m2": "The energy to part the interface into two relaxed slabs, with the film still strained.", "shortest_distance_across_A": "The shortest distance between an atom of the substrate and one of the film.", "contact_potential_eV": "The film's work function less the substrate's, on the bare faces that join."}, "search": ["the learned potential PET-MAD, with D3's dispersion, relaxed 32 placings, and has a work of separation of 3.12 J/m² for this one", "YPt₃ ends, before relaxing and in one cell of its face, in YPt₃, YPt₃ at 2.4 Å", "La ends, before relaxing and in one cell of its face, in La, La at 3.0 Å"], "other_endings": [], "bonding": "shortest distance across 2.69 Å (La–Pt, the film's atom first); contacts within 1.17 times their covalent radii and 0.7 Å of both atoms' shortest: La–Pt 18.4 per nm² at 2.69–3.50 Å, La–Y 3.5 per nm² at 3.35–3.41 Å", "structure": {"cell_A": [[0.0, 10.014, 0.0], [-8.672, -5.007, 0.0], [0.0, 0.0, 34.56]], "symbols": "Y Pt Pt Pt Y Pt Pt Pt Y Pt Pt Pt Y Pt Pt Pt Y Pt Pt Pt Y Pt Pt Pt Y Pt Pt Pt Y Pt Pt Pt Y Pt Pt Pt Y Pt Pt Pt Y Pt Pt Pt Y Pt Pt Pt Y Pt Pt Pt Y Pt Pt Pt Y Pt Pt Pt La La La La La La La La La La La La La La La La La La La La La La La La La La La La", "substrate_atoms": 60, "positions_from_the_learned_potential_A": [[-5.78, 3.34, 6.86], [-1.43, 0.83, 7.08], [-2.89, 3.36, 7.09], [-4.35, 0.83, 7.08], [-5.78, 0.0, 9.4], [-4.36, 2.52, 9.39], [-2.89, -0.02, 9.39], [-7.21, 2.52, 9.39], [-2.89, 1.67, 11.74], [-7.23, 4.17, 11.74], [-5.78, 1.67, 11.74], [-4.34, 4.17, 11.74], [-5.78, 3.33, 14.27], [-1.43, 0.85, 14.07], [-2.9, 3.33, 14.09], [-4.36, 0.85, 14.08], [-5.82, -0.0, 16.35], [-4.36, 2.41, 16.86], [-2.93, -0.05, 16.38], [-7.26, 2.59, 16.96], [-0.0, 3.34, 6.86], [-4.33, 5.84, 7.08], [-5.78, -1.65, 7.09], [-7.24, -4.17, 7.08], [-8.67, -5.0, 9.4], [-7.25, -2.49, 9.39], [-5.78, 4.99, 9.39], [-1.43, 2.52, 9.39], [-5.78, -3.34, 11.74], [-1.45, 4.17, 11.74], [0.0, 1.67, 11.74], [-7.23, -0.83, 11.74], [-8.67, -1.67, 14.21], [-4.34, 5.8, 14.09], [-5.8, -1.67, 14.08], [-7.21, 5.84, 14.09], [-8.65, -4.98, 16.35], [-7.09, -2.6, 16.63], [-5.7, 5.03, 16.88], [-1.61, 2.39, 16.59], [-2.89, -1.67, 6.86], [-7.22, 0.83, 7.08], [-0.0, 8.36, 7.09], [-1.46, 5.84, 7.08], [-2.89, 5.01, 9.4], [-1.46, 7.52, 9.39], [-0.0, 4.99, 9.39], [-4.32, -2.49, 9.39], [0.0, 6.68, 11.74], [-4.34, -0.83, 11.74], [-2.89, 6.68, 11.74], [-1.45, 9.18, 11.74], [-2.89, 8.33, 14.02], [-7.23, 0.85, 14.09], [-8.64, 3.35, 14.08], [-1.43, 5.82, 14.09], [-2.87, 4.96, 16.37], [-1.45, 7.56, 16.4], [-8.67, 0.22, 16.64], [-4.28, 7.5, 16.39], [-8.15, -3.41, 27.7], [-1.11, 3.03, 24.96], [-3.0, 2.24, 22.1], [-4.1, 3.87, 19.43], [-1.96, 8.75, 27.7], [-3.59, 0.17, 24.96], [-5.46, -0.54, 21.95], [-6.47, 1.28, 19.44], [-6.91, 3.03, 27.7], [-8.55, 4.46, 24.96], [-1.72, 8.73, 21.93], [-2.74, 0.61, 18.99], [-4.44, 5.89, 27.7], [-6.07, -2.69, 24.96], [-7.93, -3.37, 22.0], [-0.08, 3.36, 18.8], [-0.72, 5.18, 27.7], [-2.35, 6.6, 24.96], [-4.24, 5.9, 21.95], [-5.04, -2.62, 18.98], [-5.67, -0.55, 27.7], [-7.31, 0.88, 24.96], [-0.61, 5.14, 21.97], [-1.22, 7.01, 19.03], [-3.2, 2.31, 27.7], [-4.83, 3.74, 24.96], [-6.73, 3.04, 22.32], [-7.4, 4.77, 19.47]], "relaxed_positions_A": [[-5.78, 3.34, 6.86], [-1.43, 0.83, 7.08], [-2.89, 3.36, 7.09], [-4.35, 0.83, 7.08], [-5.78, 0.0, 9.4], [-4.36, 2.52, 9.39], [-2.89, -0.02, 9.39], [-7.21, 2.52, 9.39], [-2.89, 1.67, 11.74], [-7.23, 4.17, 11.74], [-5.78, 1.67, 11.74], [-4.34, 4.17, 11.74], [-5.78, 3.34, 14.26], [-1.44, 0.85, 14.09], [-2.9, 3.31, 14.09], [-4.35, 0.87, 14.09], [-5.81, 0.0, 16.33], [-4.34, 2.45, 16.84], [-2.92, -0.02, 16.44], [-7.28, 2.53, 16.79], [-0.0, 3.34, 6.86], [-4.33, 5.84, 7.08], [-5.78, -1.65, 7.09], [-7.24, -4.17, 7.08], [-8.67, -5.0, 9.4], [-7.25, -2.49, 9.39], [-5.78, 4.99, 9.39], [-1.43, 2.52, 9.39], [-5.78, -3.34, 11.74], [-1.45, 4.17, 11.74], [0.0, 1.67, 11.74], [-7.23, -0.83, 11.74], [-8.68, -1.67, 14.2], [-4.35, 5.82, 14.07], [-5.8, -1.66, 14.07], [-7.21, 5.84, 14.09], [-8.66, -4.98, 16.34], [-7.08, -2.59, 16.58], [-5.71, 5.03, 16.78], [-1.57, 2.44, 16.63], [-2.89, -1.67, 6.86], [-7.22, 0.83, 7.08], [-0.0, 8.36, 7.09], [-1.46, 5.84, 7.08], [-2.89, 5.01, 9.4], [-1.46, 7.52, 9.39], [-0.0, 4.99, 9.39], [-4.32, -2.49, 9.39], [0.0, 6.68, 11.74], [-4.34, -0.83, 11.74], [-2.89, 6.68, 11.74], [-1.45, 9.18, 11.74], [-2.89, 8.36, 14.04], [-7.25, 0.86, 14.09], [-8.65, 3.34, 14.09], [-1.44, 5.83, 14.08], [-2.87, 4.99, 16.32], [-1.48, 7.56, 16.44], [-8.68, 0.15, 16.59], [-4.3, 7.51, 16.39], [-8.96, -4.05, 27.92], [-1.92, 2.38, 25.18], [-3.94, 1.8, 22.26], [-3.66, 3.9, 19.39], [-2.76, 8.11, 27.92], [-4.39, -0.48, 25.18], [-6.43, -0.96, 21.99], [-6.05, 1.51, 19.37], [-7.72, 2.38, 27.92], [-9.35, 3.81, 25.18], [-2.73, 8.28, 22.1], [-2.54, 0.55, 19.07], [-5.24, 5.25, 27.92], [-6.87, -3.34, 25.18], [-8.93, -3.82, 22.01], [0.12, 3.33, 18.82], [-1.52, 4.53, 27.92], [-3.16, 5.96, 25.18], [-5.18, 5.46, 22.22], [-4.79, -2.56, 19.03], [-6.48, -1.19, 27.92], [-8.11, 0.24, 25.18], [-1.48, 4.72, 22.04], [-0.89, 7.02, 19.03], [-4.0, 1.67, 27.92], [-5.63, 3.1, 25.18], [-7.78, 2.57, 22.26], [-7.03, 4.7, 19.32]], "largest_force_eV_per_A": 0.055}, "notes_on_the_results": {"warnings": ["The joined cell has rearranged, moving an atom of La in La by 2.6 Å, and another search could end elsewhere.", "Alone, the slab of La has rearranged, moving an atom of La by 2.1 Å, much as in the joined cell. Its bare levels are that slab's, and the work is measured against it."]}, "run_times": ["structure search with the learned potential PET-MAD and D3 (88 atoms): 293 s on 16 vCPUs (AMD EPYC).", "r²SCAN+rVV10 relaxation of a slab in our DFT code, 3 runs (60 to 88 atoms): 40 to 1,023 s each on 16 vCPUs (AMD EPYC, Intel Xeon).", "r²SCAN+rVV10 single point of a slab in our DFT code, 2 runs (60 to 88 atoms): 29 to 281 s each on 16 vCPUs (AMD EPYC).", "r²SCAN+rVV10 relaxation of a slab in our DFT code (28 atoms): 109 s on 16 vCPUs (AMD EPYC).", "r²SCAN+rVV10 single point of a slab in our DFT code (28 atoms): 142 s on 16 vCPUs (AMD EPYC)."]}